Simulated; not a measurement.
{"formula": "Ba2AlSn2F11", "space_group": "P3_2", "property": "Bader charges", "method": {"name": "r²SCAN, with Bader's analysis of the density", "program": "our DFT code", "known_error": "In our tests on over 100 crystals, our DFT code's and VASP's mean charges of an element differed by 0.01 e in the median, and by about 0.3 e at most, in perchlorates, where our DFT code's match a calculation with all the electrons."}, "notes": ["Sites are numbered by element in the order of the structure's list, and are given only where an element's atoms differ by 0.05 e or more.", "A Bader charge is not an oxidation state: in a salt it's usually smaller, and in an alloy it also counts how the atoms share the space.", "Our own script averages the atoms' charges, and gives any maximum of the density on a bond between two like atoms of a non-metal or metalloid to those atoms.", "The values leave out spin–orbit coupling.", "The remaining notes are on the crystal's structure and ground state.", "The gap of a halide in r²SCAN is typically 25 to 35% too narrow, by our tests."], "values": {"mean_charges_e": {"Ba": 1.76, "Al": 2.63, "Sn": 1.58, "F": -0.85}, "charges_of_unlike_sites_e": {"F1": -0.88, "F2": -0.81, "F3": -0.81, "F4": -0.84, "F5": -0.82, "F6": -0.89, "F7": -0.88, "F8": -0.89, "F9": -0.81, "F10": -0.83, "F11": -0.88}, "mean_basin_volumes_Å3": {"Ba": 25.4, "Al": 3.0, "Sn": 23.2, "F": 15.0}}, "structure": {"cell": {"a": 7.67, "c": 15.925}, "sites": [["Ba", "3a", 0.0129, 0.1819, 0], ["Ba", "3a", 0.4505, 0.0748, 0.8007], ["Al", "3a", 0.1267, 0.4751, 0.2079], ["Sn", "3a", 0.058, 0.3663, 0.7515], ["Sn", "3a", 0.3283, 0.2696, 0.5718], ["F", "3a", 0.0187, 0.4069, 0.3105], ["F", "3a", 0.0356, 0.7332, 0.7815], ["F", "3a", 0.0223, 0.1927, 0.5867], ["F", "3a", 0.0462, 0.1986, 0.2026], ["F", "3a", 0.1353, 0.1369, 0.7485], ["F", "3a", 0.1689, 0.6301, 0.5772], ["F", "3a", 0.1676, 0.7254, 0.214], ["F", "3a", 0.2131, 0.498, 0.1016], ["F", "3a", 0.3629, 0.2301, 0.0455], ["F", "3a", 0.4002, 0.1312, 0.196], ["F", "3a", 0.5145, 0.1335, 0.4985]], "relaxed_in": "r²SCAN", "starting_structure": "a calculated one from the Alexandria database"}, "ground_state": {"method": "r²SCAN", "program": "our DFT code", "energy_above_hull_meV_per_atom": 57, "magnetic_order": "none"}, "notes_on_the_results": {"notes": ["The remaining notes are on the crystal's structure and ground state.", "Another structure of this formula, one from the Materials Project in space group P3_2 too but with its atoms arranged differently, lies 9 meV per atom below the crystal."]}, "run_times": {"this_property": ["Our DFT code, r²SCAN single point with Bader charges (48 atoms, 75 k-points): 44 s on 16 vCPUs (Intel Xeon)."]}}